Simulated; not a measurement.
{"fragment": "CH2NH2", "formula": "CH4N", "face": "CoSi(100)", "about": "Part of a network of reactions for the thermal atomic layer deposition of CoSi on itself. The slab was cut from the crystal at rev-vdW-DF2's lattice (a = 4.419 Å), and is 7.5 Å thick, with its lowest 50% of atoms held and Co and Si outermost. In rev-vdW-DF2 it had the lowest surface energy, by only 1 to 3%, of 29 endings of 6 low-index faces that aren't polar, each in its smallest cell, at chemical potentials midway between those of the film's equilibria with its two neighbouring solids. In rev-vdW-DF2's tests of this slab with Cl, CO and an adatom, a finer k-mesh than the energies' moved an energy of adsorption by up to 0.008 eV (0.5%), a wider cell (where the site was the same) by 0.005 eV (0.3%), and more held layers by 0.01 eV (0.7%), where the percentages are of those energies' mean size. The clean slab has no moment in rev-vdW-DF2, but r²SCAN+rVV10 has a magnetic state that is 20 meV an atom lower, which isn't used.", "method": "Plane-wave PAW DFT. rev-vdW-DF2 made the structures and vibrations, from starts that learned potentials proposed, and r²SCAN+rVV10, optB88-vdW and RPBE are single points on those structures. optB88-vdW is close kin to rev-vdW-DF2, so their agreement shows little, and RPBE has no dispersion, so it binds large fragments too weakly. A star marks what is adsorbed. Each fragment is alone in its cell on a clean face, where a film that grows is crowded and rough. Energies are electronic, with no zero-point energy unless they say so. The slab is Co48Si48, with its lowest 48 atoms held, in a cell of 1.17 nm² by 22.5 Å, with a dipole correction. Its k-mesh is 2×2 shifted for structures and 3×3 for energies, which are extrapolated from a Gaussian smearing of 0.2 eV. Each energy had a search for lower electronic states. rev-vdW-DF2's also tested for a magnet, and the other methods have spin only where it found one. Free molecules and solids were relaxed in rev-vdW-DF2 too, in cells and meshes of their own, and each method has one cutoff for them and the slab. Atoms count as bonded within 1.22 times the sum of their covalent radii plus 0.1 Å, and hollows of different stacking aren't told apart. Wavenumbers are with the slab held still, so by the reduced mass the stretch of a bond to one of its atoms is too low, by up to about half where that atom is much the lighter.", "search": "The learned potential PET-MAD relaxed 40 starts, which were made by docking it at random sites. It then tried 16 changes to the lowest. Another learned potential relaxed 96 more starts. DFT relaxed 5 of the proposed structures.", "known_errors": ["Against 9 binding energies of H, O and small molecules on Ru, Rh and Ir, derived from measurements, the mean absolute error was 0.33 eV (29% of the mean size) in rev-vdW-DF2, 0.49 (43%) in r²SCAN+rVV10, 0.33 (29%) in optB88-vdW and 0.29 (25%) in RPBE. In rev-vdW-DF2, all of them were too strong. RPBE's error is mostly that of NH₃ and two alkanes, which it binds too weakly or not at all. In rev-vdW-DF2, 7 differences between them of over 0.2 eV (0.61 on average) were 25% off, and 100% had the right sign. So rev-vdW-DF2 missed our pass mark (0.2 eV and 25%, with differences under 50% off and 85% right in sign). Trends between faces are barely tested. No measured case had a halogen, a precursor or a large ligand, or was on Mo or a compound.", "A random 75 early fragments were searched again, about three times as hard and from another seed. In rev-vdW-DF2 that found a state over 0.1 eV lower (3% of a mean formation energy) in 6 of them, by at most 0.8 eV. The larger ones among them had had about 50 to 65 starts on PET-MAD, where later ones have 112."], "formation_energy_eV": {"reaction": "CH4(g) + NH3(g) → CH2NH2* + 1.5 H2(g)", "rev-vdW-DF2": 0.22, "r²SCAN+rVV10": 0.19, "optB88-vdW": 0.21, "RPBE": 1.0, "range": "0.81 eV, 200% of their mean size (0.03 eV without RPBE)", "signs": "agree"}, "in_rev-vdW-DF2": {"bonded": "C to 1 Si; N to 1 Co", "bonds_to_the_slab_Å": {"C1–Si(s)": [1.95], "N4–Co(s)": [2.02]}, "own_bonds_Å": {"C1–H2": 1.1, "C1–H3": 1.1, "C1–N4": 1.5, "N4–H5": 1.02, "N4–H6": 1.02}, "bader_charge_e": -0.49, "bader_charges_e": {"C1": -0.3, "H2": 0.03, "H3": 0.01, "N4": -0.97, "H5": 0.37, "H6": 0.37}, "work_function_eV": {"clean": 4.79, "with_it": 4.06}, "d_band_centre_of_the_bonded_atoms_when_clean_eV": -1.05, "largest_move_of_a_slab_atom_Å": 0.15, "poses_and_their_eV_above_it_on_the_structures_mesh": [["C to 1 Si; N to 1 Co", 0.0], ["C to 1 Si; N to 1 Co", 0.1], ["C to 1 Co; N to 1 Si", 0.22], ["C to 1 Co; N to 1 Co", 0.27], ["C to 1 Co; N to 1 Co", 0.34]], "structure_Å": "C1 0.00 0.00 1.99; H2 -0.51 -0.94 2.24; H3 -0.27 0.77 2.73; N4 1.48 -0.25 1.94; H5 1.98 0.63 2.13; H6 1.78 -0.93 2.64; Si(s) -0.33 0.41 0.12; Co(s) 1.92 -0.72 0.03"}, "run_times": ["a search for a fragment's poses with the learned potential PET-MAD (102 atoms): 333 s on 16 vCPUs (AMD EPYC).", "relaxations with a learned potential, and not DFT (102 atoms): 14 s on one shared H100.", "rev-vdW-DF2 relaxation of a slab, 6 runs (96 to 102 atoms): 26 to 195 s each on 16 vCPUs (AMD EPYC).", "rev-vdW-DF2 single point on a slab, with a search for lower electronic states, 3 runs (96 to 102 atoms): 20 to 764 s each on 16 vCPUs (AMD EPYC).", "r²SCAN+rVV10 single point on a slab, with a search for lower electronic states, 2 runs (96 to 102 atoms): 140 to 224 s each on 16 vCPUs (AMD EPYC).", "optB88-vdW single point on a slab, with a search for lower electronic states, 2 runs (96 to 102 atoms): 38 to 80 s each on 16 vCPUs (AMD EPYC).", "RPBE single point on a slab, with a search for lower electronic states, 2 runs (96 to 102 atoms): 33 to 64 s each on 16 vCPUs (AMD EPYC).", "rev-vdW-DF2 force constants of an adsorbate by finite differences in the DFT code (102 atoms): 795 s on 16 vCPUs (AMD EPYC)."]}